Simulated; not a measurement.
{"formula": "BaPbF6", "space_group": "R-3", "property": "orbital make-up of the electronic states", "method": {"name": "r²SCAN, with Löwdin's projections of the states", "program": "our DFT code", "known_error": "In our tests on 61 crystals, our DFT code and VASP agreed within 0.05 eV on a centre and 1 point on a share nine times in ten, but another choice of orbitals often changes a share by 10 to 60% of itself, and typically moves a centre by 0.1 eV, or by 0.3 for an early metal's d and 0.7 for a metal's p."}, "notes": ["Our DFT code projects the states on free atoms' orbitals, made orthogonal by Löwdin's method, and our own script averages over energy, so counts and shares are approximate.", "A shell's centre is the mean energy of the middle 80% of its filled states, over all its element's atoms, and its marks are the means around their 10% and 90% points. Its count includes its share of the bonds, so a formally empty shell has one too.", "What a shell has below the lowest energy that is counted, as in the 2s bands of N, O and F, is left out, so its count can be short.", "Energies are from the valence-band top, and states are counted down to −12 eV, or −17 for Ba 5p and Pb 6s. A shell may have gaps between its marks, so its centre is a mean and needn't be a level. Weight in a distant band can pull a mark far out, and the centre too.", "The shares of the highest filled and the lowest empty state are means over any states that are degenerate with them. Those within 0.3 eV can differ, since a flatter band nearby can outweigh that state.", "The rest of the states lies in shells that aren't named, such as most elements' outer s, or in no orbital, as between the atoms. Most metals' empty p shells aren't projected on, so their neighbours' counts and shares take in part of that weight.", "The empty d shell of Ba is projected on for the shares, and not for the counts.", "The d shell of Ba is wide enough to take in part of the neighbours' states, so its weight in the filled states can be too high.", "These states are calculated without spin–orbit coupling, which would split Ba 5p and Pb 6p.", "The remaining notes are on the crystal's structure and ground state.", "The gap of a halide in r²SCAN is typically 25 to 35% too narrow, by our tests."], "values": {"filled_shells": {"Ba 5p": {"electrons_per_atom": 6.0, "centre_eV": -8.13, "lower_mark_eV": -8.2, "upper_mark_eV": -7.3}, "Pb 6s": {"electrons_per_atom": 0.8, "centre_eV": -5.6, "lower_mark_eV": -5.7, "upper_mark_eV": -5.5}, "Pb 6p": {"electrons_per_atom": 0.7, "centre_eV": -2.48, "lower_mark_eV": -2.9, "upper_mark_eV": -1.6}, "F 2p": {"electrons_per_atom": 5.6, "centre_eV": -1.02, "lower_mark_eV": -2.9, "upper_mark_eV": -0.1}}, "shares_within_0.3_eV_of_the_valence_band_top_percent": {"F 2p": 98, "the rest": 2}, "shares_within_0.3_eV_of_the_conduction_band_bottom_percent": {"Pb 6s": 40, "F 2p": 39, "the rest": 21}, "shares_of_the_highest_filled_state_percent": {"F 2p": 98, "the rest": 2}, "shares_of_the_lowest_empty_state_percent": {"Pb 6s": 38, "F 2p": 36, "the rest": 26}}, "structure": {"cell": {"a": 7.449, "c": 7.517}, "sites": [["Ba", "3a", 0, 0, 0], ["Pb", "3b", 0, 0, 0.5], ["F", "18f", 0.059, 0.2379, 0.6768]], "relaxed_in": "r²SCAN", "starting_structure": "a calculated one from the Materials Cloud three-dimensional crystals database, as copied in the data set Massive Atomic Diversity"}, "ground_state": {"method": "r²SCAN", "program": "our DFT code", "energy_above_hull_meV_per_atom": 0, "magnetic_order": "none"}, "notes_on_the_results": {"notes": ["The highest energy at which Ba 5p holds most of the states is −7.95 eV, and the next band begins 2.10 eV above that."]}, "run_times": {"this_property": ["Our DFT code, r²SCAN single point with density of states, 2 runs (8 atoms, 5×5×5 k-mesh, 12×12×12 k-mesh for the density of states): 8 to 10 s each on 16 vCPUs (AMD EPYC).", "Of these, the runs added for the analysis of the shells (methods run: r²SCAN) used 2.1 vCPU-minutes.", "Of these, the runs added for the analysis of the band edges (methods run: r²SCAN) used 2.7 vCPU-minutes.", "A calculation may also rest on runs that weren't added for it."]}}